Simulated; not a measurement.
{"formula": "RbLaCuO3", "space_group": "C2/m", "property": "magnetic ground state among collinear orders", "method": {"name": "r²SCAN+U (U = 3 eV on Cu)", "program": "dft", "known_error": "It can choose the wrong order, or give one to a crystal that really has none, and on three antiferromagnets of divalent Cu in our tests, r²SCAN with a U made the strongest coupling 1.3 to 1.9 times the measured one. Its competing phases and elements may have used any of our builds. Put on one zero, their energies agreed within 0.13 meV per atom in nine of ten, but about one magnetic run in fifty ended in another state."}, "notes": ["The moments are spins alone, and a site's is that within a sphere whose radius is about 0.4 of its atom's shortest bond.", "A label such as O2 counts that element's sites, in the structure's order.", "In our tests on ten oxides and oxychlorides of divalent Cu, the gap in r²SCAN with a U missed measured ones by 0.4 eV on average, and was from 1.0 too narrow to 0.4 too wide."], "caution": "Some of these results are doubtful; see the notes after them.", "structure": {"cell": {"a": 13.347, "b": 3.961, "c": 7.696, "beta": 105.28}, "sites": [["Rb", "4i", 0.1403, 0, 0.0626], ["La", "4i", 0.1503, 0, 0.5806], ["Cu", "4i", 0.4913, 0, 0.7072], ["O", "4i", 0.0084, 0, 0.3056], ["O", "4i", 0.3386, 0, 0.6287], ["O", "4i", 0.3586, 0, 0.2326]], "relaxed_in": "r²SCAN+U (U = 3 eV on Cu)", "starting_structure": "a calculated one from the Alexandria database"}, "values": {"magnetic_order": "antiferromagnetic", "kind_of_order_is_decided_in_this_method": true, "net_moment_μB_per_formula_unit": 0.0, "site_moments_μB": {"Cu": [0.53, -0.53], "O2": [0.06, -0.06], "O3": [0.08, -0.08]}, "list_of_orders": [{"order": "the ground state's order (spins opposed in all of the Cu–Cu pairs at 3.24 Å, all at 3.98 Å, all at 4.46 Å and half at 6.67 Å)", "energy_meV_per_magnetic_atom": -181}, {"order": "spins opposed in all of the Cu–Cu pairs at 3.24 Å, all at 3.98 Å, none at 4.46 Å and half at 6.67 Å", "energy_meV_per_magnetic_atom": -181}, {"order": "spins opposed in none of the Cu–Cu pairs at 3.24 Å, all at 3.98 Å, all at 4.46 Å and half at 6.67 Å", "energy_meV_per_magnetic_atom": -180}, {"order": "spins opposed in none of the Cu–Cu pairs at 3.24 Å, all at 3.98 Å, none at 4.46 Å and half at 6.67 Å", "energy_meV_per_magnetic_atom": -180}, {"order": "parallel spins (0.3 μB on Cu)", "energy_meV_per_magnetic_atom": 0}]}, "ground_state": {"method": "r²SCAN+U", "program": "dft", "energy_above_hull_meV_per_atom": 0}, "notes_on_the_results": {"notes": ["By their coarse meshes of k-points, the list's energies can be several meV off.", "Spins are opposed in all of the Cu–Cu pairs at 3.26 Å and in all at 3.96 Å. The pairs that O bridges at over 140° are Cu–O–Cu at 3.96 Å (174°), all opposed.", "This is the lowest state found from 14 collinear starts. The list's distances and energies, per Cu, are from rougher runs with fewer k-points, on the structure to which parallel spins first relaxed. With the two compared states relaxed and with the full k-points, this state lies 168 meV per Cu below parallel spins. The list leaves out further states, from −2.6 up. In the list, the state at 0 is a metal.", "Parallel spins gain 5.7 meV per Cu when they are relaxed from the opposed order's symmetrised structure, with the net moment held at 2 μB in the primitive cell, instead of the 0.4 that they had reached freely. That shifts atoms by up to 0.04 Å, and the gain includes any tilts or other moves that come with it. The comparison of the orders is with that state.", "The electrons with a U may settle in several states, and this is the lowest that a search found in this cell. A run that starts from free atoms' orbitals, with high parallel spins, ends instead in a metal. That lies 3 meV per atom above the lowest state that a search of the orbitals finds, with both on a starting guess that a learned potential had relaxed and DFT hadn't."]}}